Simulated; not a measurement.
{"formula": "HoAgSn", "space_group": "P6_3mc", "property": "surface energy and work function", "of": {"face": "(0 0 0 1)", "terminations": ["half a plane of Ho, with Ag at 1.34 Å beneath it as cut", "half a plane of Ho, with Sn at 1.63 Å beneath it as cut"]}, "method": {"name": "r²SCAN on a slab", "program": "our DFT code", "known_error": "In our r²SCAN tests, work functions were 0.2 eV too low on average and up to 0.7 (37 faces of 16 crystals), and five elements' mean surface energies within 21% of measurement; compounds' are untested."}, "notes": ["The surface stress is rough: in our test on one face of a metal, it went from 0.8 to 1.9 N/m with the mesh and the thickness.", "The cut leaves half of one plane on each side, and a face that ends in a whole plane can have very different values.", "The cut breaks 15.8 Ho–Ag (3.02 to 3.59 Å), 15.8 Ho–Sn (3.16 to 3.40 Å), 5.3 Ag–Sn (2.97 Å) and 5.3 Ho–Ho (3.69 Å) bonds per nm², for the two new faces together.", "The slab's two sides differ, so its energy and stress are their means, and any pair of numbers is in the order of the terminations.", "The slab is bare and stoichiometric. A learned potential (PET-OMat) chose its cut and starting positions, from which r²SCAN relaxed it, with its middle held. A reconstruction may have been missed, and no other thickness was tried.", "The values leave out spin–orbit coupling.", "The remaining notes are on the crystal's structure and ground state.", "Ho is calculated as trivalent, with its 4f electrons held in the core, so their moment and levels are left out. Its PAW file is pslibrary's, regenerated with an added f projector that was set by agreement with VASP.", "The ground state's values with spin–orbit coupling are our DFT code's without it, plus the changes that VASP finds in r²SCAN, since our DFT code can't add it with our PAW files that hold 4f electrons in the core."], "caution": "The crystal's structure or ground state is in some doubt; see the notes after the results.", "structure": {"cell": {"a": 4.684, "c": 7.384}, "sites": [["Ho", "2a", 0, 0, 0], ["Ag", "2b", "1/3", "2/3", 0.1812], ["Sn", "2b", "1/3", "2/3", 0.7793]], "relaxed_in": "r²SCAN", "starting_structure": "a calculated one from the Materials Project", "slab": {"atoms": 24, "thickness_A": 14.8, "surface_cell": {"a": 4.68, "b": 8.11, "gamma": 90.0}}}, "values": {"mean_surface_energy_J_per_m2": 1.37, "work_function_eV": [2.32, 2.84], "mean_tensile_surface_stress_averaged_over_directions_N_per_m": -0.2, "outer_atoms_move_out_from_slab_middle_A": [{"Ho": -0.41}, {"Ho": -0.36}]}, "ground_state": {"method": "r²SCAN", "program": "our DFT code", "energy_above_hull_meV_per_atom": 0, "magnetic_order_without_4f_moments": "none"}, "notes_on_the_results": {"notes": ["Another cut of this face gives 1.4 J/m², as the mean of its two sides.", "The remaining notes are on the crystal's structure and ground state.", "Learned potentials relaxed some other structures of this formula and put them higher, and DFT didn't calculate them, so one may still be lower."]}, "run_times": {"this_property": ["The learned potential PET-OMat, first guess at the structure, which DFT may not use (6 atoms): 12 s on 4 vCPUs (AMD EPYC).", "The learned potential PET-OMat, screening and relaxations of candidate slabs, 3 runs (at most 112 atoms): from 24 s (1 face) to 4.0 min (12 faces) on 16 vCPUs (AMD EPYC), summing to 5.4 min.", "Our DFT code, r²SCAN relaxation in a fixed cell, 6 runs (cell with vacuum): from 15 s (12 atoms, 64 k-points, 4 steps) to 5.0 min (60 atoms, 16 k-points, 6 steps) on 16 vCPUs (AMD EPYC), summing to 11 min.", "Our DFT code, r²SCAN single point, 7 runs: from 34 s (12 atoms, 756 k-points) to 4.2 min (60 atoms, 30 k-points, cell with vacuum) on 16 vCPUs, summing to 11 min.", "Our DFT code, r²SCAN single point, 4 runs: from 21 s (6 atoms, 1,296 k-points) to 85 s (6 atoms, 1,536 k-points) on 4 vCPUs (AMD EPYC), summing to 3.8 min.", "Together these used 7.4 vCPU-hours.", "These runs were for 6 cuts of its faces together."]}}